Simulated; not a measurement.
{"material": "amorphous SiO₂/largely crystalline HfO₂ with an oxide layer of Mg, at 10.9×10¹⁴ cations/cm²", "family": "thinner and thicker dipole layers between amorphous silica and largely crystalline hafnia", "design": {"dopant": "Mg", "codopant": null, "share": 50, "cations": 12}, "added_cations_1e14_per_cm2": {"Mg": 10.88}, "method": "Learned potentials made this structure. NEP89 quenched the two films, and PET-MAD relaxed them, and then, with every mass set to 25 u, melted the middle of the stack at 5000 K, held it at 3200 K for 4.5 ps, cooled it to 1400 K in 9 ps and then to 100 K, and relaxed it. r²SCAN at 500 eV (PAW, Γ point, dipole correction) then relaxed it for up to 12 steps, towards 0.12 eV/Å. Atoms tagged 0 stayed where the potentials put them, and those tagged 2 moved as one body. The undoped stacks' and crystalline oxides' values were calculated beforehand in the DFT code, with the same PAW files. A threshold shift is the vacuum step of a blank, which is the same stack with a layer of HfO₂, less this stack's. The blank's layer has as many cations as this one. What HSE06 adds to the blank is taken from a blank with eight. No cell was tested for whether bonds still join the silica to the hafnia.", "check_against_measurements": "At this dose the method failed its check. With La, Al and Y, mean shifts from the blank were 0.37 V off, where predicting no shift gives 0.29, though the three came out in the measured order. From the stack with no layer, which wasn't the check's zero, they were 0.20 V off. The measured values were interpolated or scaled from other doses, and the other elements and quantities are unchecked at this one. Measured with Mg alone, in other stacks: −0.2 V (Ritzenthaler et al., ICICDT 2015) and −0.5 V (Sato et al., VLSI Symposium 2008), both at unknown doses.", "limits": "There is no silicon channel, gate metal or fixed charge, and the layer was put at the interface by hand. The potentials have no explicit long-range electrostatics. PET-MAD's energies favour large dipoles more than r²SCAN's do, so it probably exaggerates differences between layers. The slab's free faces can set its gap. The melt's height is fixed by an assumed volume for each oxide, which the added thickness mostly repeats.", "note": "This is one small glass. Its step scatters from glass to glass by 0.6 to 1.2 V, depending on the layer, so only the mean of many is a prediction. A state's shares are as the DFT code divides it among the atoms, and another division would give other shares.", "zero_of_the_shifts": "The blank only adds HfO₂ to HfO₂, which should shift nothing, yet its vacuum step lies 0.41 ± 0.05 V from that of the stack with no layer, for an unknown cause. So the zero of these shifts is unsure by about that much, and those from the blank were mostly more negative than the measured ones.", "threshold_shift_of_all_cells_V": {"mean": -0.498, "standard_error": 0.091, "cells": 128, "mean_from_the_stack_with_no_layer": -0.088}, "r2SCAN": {"vacuum_step_hafnia_less_silica_eV": -0.227, "slab_gap_eV": 4.639, "highest_filled_state_shares": {"Si": 0.02, "O": 0.95, "Hf": 0.02, "Mg": 0.01}, "lowest_empty_state_shares": {"Si": 0.02, "O": 0.56, "Hf": 0.37, "Mg": 0.05}, "threshold_shift_V": -0.512, "largest_force_left_eV_per_angstrom": 0.095, "dopants": {"Mg": {"effective_coordination_number": 4.43, "oxygen_bond_angstrom": 2.032, "share_of_its_oxygens_on_Si": 0.54, "share_of_its_oxygens_on_Hf": 0.64}}, "Si_O_Si_bridges": 37, "oxygens_on_one_Si": 22, "O_O_bonds": 0}, "structure_from_the_learned_potentials": {"cell_angstrom": [10.5, 10.5, 30.0], "elements": "Si O O Si Si Si Si O O Si Si O Si O O O O O O Si O O Si O O O O Si O Si O Si O O O O O O Si O O O Si O Si O Si Si O Si O Si Si O O Si O O O O O O O Si O Si O O O O O O O O O O Hf O O O O O O Hf Hf O Hf Hf Hf Hf O Hf O O Hf Hf Hf O O O O O O Hf Hf O O O O O O O Hf O O Hf O O O O O Hf O Hf O O O O O O O Hf O Hf O Hf Hf O O O Hf O Hf Hf O Mg O Mg O Mg O Mg Mg O O Mg Mg O O O Mg O O Mg Mg Mg Mg O", "tags": "111001111100101010001101100110101000101010111000011100101001101101110101111211211211111112111211211121221121112122111221211122121221121121112211111111111111111111111111", "positions_angstrom": [[9.576, 4.343, 15.578], [1.905, 3.56, 14.01], [0.814, 7.301, 13.135], [3.596, 3.694, 6.749], [5.059, 10.08, 8.569], [8.758, 3.453, 11.99], [1.956, 1.989, 13.871], [0.214, 6.366, 17.372], [6.469, 10.218, 18.026], [1.367, 10.028, 12.82], [6.963, 6.134, 8.336], [6.933, 4.547, 8.627], [9.895, 8.021, 13.081], [4.485, 0.013, 5.358], [5.345, 3.571, 13.576], [4.47, 0.942, 7.873], [7.443, 10.007, 11.499], [0.477, 1.61, 8.016], [4.698, 9.013, 7.421], [1.615, 8.083, 7.208], [3.537, 1.651, 13.616], [10.171, 5.735, 9.504], [4.222, 6.594, 6.702], [10.03, 3.356, 10.952], [8.567, 1.935, 12.509], [10.227, 4.294, 7.358], [6.672, 10.283, 8.735], [6.231, 10.352, 12.483], [6.613, 10.062, 14.043], [5.058, 1.201, 6.355], [8.692, 4.762, 12.869], [3.952, 9.093, 5.957], [9.793, 10.282, 9.767], [4.401, 7.62, 5.421], [2.312, 8.982, 5.999], [0.42, 6.954, 7.135], [9.622, 8.087, 14.743], [8.428, 6.353, 7.634], [4.434, 3.599, 9.891], [5.656, 6.439, 7.444], [10.303, 9.569, 12.573], [4.059, 3.789, 8.296], [3.808, 9.016, 11.231], [2.362, 9.599, 11.629], [7.116, 3.226, 9.468], [4.502, 2.638, 5.905], [7.608, 0.792, 7.836], [0.862, 3.185, 7.833], [8.03, 2.126, 8.708], [4.534, 6.171, 11.621], [5.861, 6.637, 12.443], [0.462, 4.544, 10.341], [9.959, 5.845, 7.874], [2.048, 3.235, 6.733], [8.75, 7.588, 12.063], [10.395, 0.1, 8.27], [7.124, 6.979, 9.737], [1.39, 3.783, 9.26], [3.802, 5.15, 6.1], [4.354, 9.824, 9.962], [3.777, 7.45, 10.941], [8.996, 0.065, 7.407], [1.674, 1.476, 15.437], [4.624, 2.477, 12.652], [0.916, 9.347, 8.009], [9.008, 9.133, 15.887], [3.789, 2.933, 11.278], [5.69, 1.333, 12.226], [6.688, 1.162, 6.52], [1.301, 5.171, 11.503], [2.917, 7.122, 7.617], [7.558, 3.81, 10.908], [0.776, 8.695, 19.754], [1.545, 3.549, 20.005], [8.993, 10.024, 19.992], [6.777, 0.312, 24.642], [7.07, 6.557, 16.756], [9.227, 0.11, 15.321], [8.707, 6.088, 23.001], [0.178, 5.78, 19.743], [9.33, 1.315, 17.835], [9.971, 4.048, 22.26], [2.135, 8.31, 16.766], [1.618, 5.484, 13.409], [4.493, 4.258, 18.28], [4.468, 8.977, 15.625], [2.717, 10.081, 16.03], [5.069, 7.084, 19.99], [0.157, 2.45, 21.195], [5.304, 5.889, 23.511], [9.18, 7.552, 20.889], [5.628, 2.343, 21.633], [1.931, 9.604, 14.245], [3.617, 9.48, 23.469], [7.064, 10.251, 19.875], [10.369, 5.961, 21.732], [7.643, 7.667, 22.295], [3.441, 7.91, 20.983], [4.927, 9.287, 12.41], [2.71, 6.278, 15.103], [6.689, 4.89, 24.485], [3.565, 5.607, 12.775], [0.409, 7.589, 22.765], [5.537, 9.931, 23.451], [2.678, 9.265, 19.387], [2.042, 0.149, 17.977], [7.451, 2.755, 22.552], [6.106, 6.268, 21.68], [10.27, 3.787, 17.022], [4.09, 5.332, 20.044], [2.029, 2.552, 22.386], [4.266, 2.824, 20.146], [2.781, 0.623, 22.214], [6.102, 7.959, 23.621], [6.47, 8.488, 20.641], [9.839, 7.428, 18.795], [7.968, 6.964, 18.425], [6.422, 0.344, 21.834], [4.663, 4.175, 22.488], [6.502, 3.753, 17.915], [3.55, 6.62, 24.013], [2.973, 4.172, 21.406], [3.61, 0.194, 20.446], [8.093, 2.637, 18.578], [8.586, 9.346, 22.913], [9.93, 0.88, 22.356], [7.466, 8.516, 16.059], [8.942, 2.476, 24.591], [8.053, 4.984, 15.917], [1.878, 5.714, 21.979], [4.497, 1.366, 23.038], [1.138, 4.716, 18.249], [4.229, 0.92, 16.402], [8.219, 1.004, 23.472], [2.856, 5.68, 17.808], [10.218, 9.399, 21.63], [8.343, 4.131, 23.686], [9.319, 3.203, 19.909], [1.079, 0.829, 20.319], [6.855, 1.814, 19.912], [2.5, 7.747, 22.769], [1.496, 9.678, 22.517], [5.97, 10.476, 16.15], [3.779, 7.094, 16.652], [9.819, 8.963, 17.291], [0.832, 7.132, 15.685], [5.682, 2.568, 9.717], [6.425, 3.532, 15.813], [1.097, 1.161, 12.781], [10.465, 10.482, 18.689], [4.148, 8.302, 18.508], [8.156, 1.422, 14.336], [5.579, 8.079, 14.011], [5.497, 6.61, 15.37], [2.753, 3.152, 17.831], [9.254, 0.481, 11.456], [3.316, 2.63, 16.051], [6.856, 1.691, 15.764], [9.343, 2.892, 14.923], [5.424, 6.243, 17.971], [2.619, 1.779, 19.236], [4.794, 5.108, 10.417], [4.58, 4.105, 16.163], [7.601, 5.987, 11.713], [4.471, 5.126, 14.44], [8.116, 8.598, 10.319], [10.252, 1.702, 16.182], [0.071, 5.385, 14.871]]}, "structure_after_r2SCAN": {"cell_angstrom": [10.5, 10.5, 30.0], "elements": "Si O O Si Si Si Si O O Si Si O Si O O O O O O Si O O Si O O O O Si O Si O Si O O O O O O Si O O O Si O Si O Si Si O Si O Si Si O O Si O O O O O O O Si O Si O O O O O O O O O O Hf O O O O O O Hf Hf O Hf Hf Hf Hf O Hf O O Hf Hf Hf O O O O O O Hf Hf O O O O O O O Hf O O Hf O O O O O Hf O Hf O O O O O O O Hf O Hf O Hf Hf O O O Hf O Hf Hf O Mg O Mg O Mg O Mg Mg O O Mg Mg O O O Mg O O Mg Mg Mg Mg O", "tags": "111001111100101010001101100110101000101010111000011100101001101101110101111211211211111112111211211121221121112122111221211122121221121121112211111111111111111111111111", "positions_angstrom": [[9.604, 4.445, 15.529], [1.868, 3.652, 13.929], [0.83, 7.39, 13.063], [3.596, 3.694, 6.749], [5.059, 10.08, 8.569], [8.782, 3.51, 11.989], [1.966, 2.083, 13.829], [0.262, 6.466, 17.324], [6.505, 10.322, 17.981], [1.374, 10.105, 12.794], [6.963, 6.134, 8.336], [6.933, 4.547, 8.627], [9.908, 8.107, 13.05], [4.485, 0.013, 5.358], [5.39, 3.662, 13.528], [4.47, 0.942, 7.873], [7.422, 10.064, 11.458], [0.477, 1.61, 8.016], [4.698, 9.013, 7.421], [1.615, 8.083, 7.208], [3.557, 1.768, 13.615], [10.172, 5.744, 9.498], [4.222, 6.594, 6.702], [10.08, 3.412, 10.992], [8.58, 1.989, 12.496], [10.227, 4.294, 7.358], [6.672, 10.283, 8.735], [6.229, 10.424, 12.457], [6.642, 10.142, 14.007], [5.058, 1.201, 6.355], [8.702, 4.833, 12.846], [3.952, 9.093, 5.957], [9.78, 10.284, 9.759], [4.401, 7.62, 5.421], [2.312, 8.982, 5.999], [0.42, 6.954, 7.135], [9.653, 8.176, 14.709], [8.428, 6.353, 7.634], [4.451, 3.643, 9.884], [5.656, 6.439, 7.444], [10.304, 9.657, 12.552], [4.059, 3.789, 8.296], [3.805, 9.068, 11.228], [2.356, 9.652, 11.6], [7.127, 3.235, 9.472], [4.502, 2.638, 5.905], [7.608, 0.792, 7.836], [0.862, 3.185, 7.833], [8.03, 2.126, 8.708], [4.561, 6.23, 11.584], [5.887, 6.709, 12.398], [0.496, 4.583, 10.339], [9.959, 5.845, 7.874], [2.048, 3.235, 6.733], [8.752, 7.665, 12.045], [10.395, 0.1, 8.27], [7.133, 6.996, 9.724], [1.39, 3.783, 9.26], [3.802, 5.15, 6.1], [4.349, 9.864, 9.956], [3.787, 7.505, 10.919], [8.996, 0.065, 7.407], [1.696, 1.569, 15.391], [4.643, 2.563, 12.635], [0.916, 9.347, 8.009], [9.042, 9.23, 15.85], [3.795, 3.004, 11.269], [5.688, 1.402, 12.208], [6.688, 1.162, 6.52], [1.368, 5.266, 11.444], [2.917, 7.122, 7.617], [7.598, 3.834, 10.888], [0.804, 8.803, 19.691], [1.594, 3.653, 19.952], [9.03, 10.136, 19.943], [6.813, 0.418, 24.582], [7.11, 6.658, 16.719], [9.263, 0.201, 15.276], [8.743, 6.194, 22.942], [0.22, 5.884, 19.692], [9.358, 1.413, 17.779], [10.007, 4.154, 22.2], [2.176, 8.399, 16.716], [1.648, 5.584, 13.363], [4.522, 4.355, 18.238], [4.51, 9.065, 15.579], [2.758, 10.169, 15.985], [5.109, 7.188, 19.934], [0.201, 2.556, 21.146], [5.341, 5.994, 23.451], [9.214, 7.652, 20.832], [5.665, 2.45, 21.576], [1.94, 9.681, 14.217], [3.654, 9.585, 23.41], [7.109, 10.361, 19.824], [10.405, 6.066, 21.68], [7.68, 7.772, 22.235], [3.486, 8.013, 20.932], [4.919, 9.36, 12.404], [2.745, 6.378, 15.042], [6.725, 4.995, 24.425], [3.599, 5.664, 12.739], [0.445, 7.695, 22.706], [5.573, 10.036, 23.391], [2.714, 9.361, 19.342], [2.084, 0.24, 17.927], [7.487, 2.86, 22.492], [6.136, 6.367, 21.616], [10.303, 3.889, 16.966], [4.116, 5.441, 19.987], [2.065, 2.657, 22.326], [4.313, 2.919, 20.084], [2.817, 0.729, 22.154], [6.139, 8.065, 23.562], [6.507, 8.596, 20.578], [9.882, 7.524, 18.747], [8.014, 7.044, 18.379], [6.459, 0.45, 21.774], [4.699, 4.281, 22.428], [6.533, 3.862, 17.868], [3.587, 6.725, 23.953], [3.006, 4.28, 21.35], [3.652, 0.288, 20.394], [8.14, 2.748, 18.518], [8.622, 9.451, 22.853], [9.966, 0.986, 22.297], [7.504, 8.613, 16.025], [8.978, 2.581, 24.531], [8.092, 5.095, 15.874], [1.914, 5.82, 21.919], [4.534, 1.471, 22.978], [1.168, 4.817, 18.199], [4.259, 1.015, 16.363], [8.255, 1.11, 23.412], [2.888, 5.772, 17.756], [10.255, 9.499, 21.58], [8.38, 4.237, 23.626], [9.385, 3.308, 19.829], [1.124, 0.941, 20.263], [6.922, 1.926, 19.864], [2.537, 7.853, 22.709], [1.532, 9.784, 22.458], [5.994, 10.568, 16.113], [3.815, 7.18, 16.604], [9.853, 9.063, 17.251], [0.884, 7.228, 15.65], [5.689, 2.594, 9.726], [6.452, 3.63, 15.768], [1.137, 1.237, 12.732], [10.504, 10.588, 18.638], [4.172, 8.4, 18.452], [8.172, 1.504, 14.32], [5.627, 8.157, 13.98], [5.547, 6.694, 15.322], [2.781, 3.253, 17.774], [9.228, 0.53, 11.427], [3.349, 2.718, 16.007], [6.874, 1.785, 15.73], [9.356, 2.992, 14.879], [5.46, 6.349, 17.925], [2.655, 1.874, 19.172], [4.819, 5.162, 10.38], [4.604, 4.205, 16.111], [7.624, 6.049, 11.694], [4.521, 5.223, 14.396], [8.112, 8.633, 10.309], [10.284, 1.803, 16.129], [0.102, 5.488, 14.825]]}, "run_times": ["melt and quench of 2 cells with the learned potential PET-MAD, 64 runs (168 atoms): 2,048 to 5,435 s each on 4 vCPUs (AMD EPYC, Intel Xeon).", "r²SCAN relaxation, 128 runs (168 atoms): 111 to 1,016 s each on 16 vCPUs (AMD EPYC, Intel Xeon).", "HSE06 single point, 4 runs (168 atoms): 385 to 671 s each on 16 vCPUs (AMD EPYC, Intel Xeon)."]}